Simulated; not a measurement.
{"formula": "AlTi2O5", "space_group": "Cmcm", "property": "vacancy", "of": {"defect": "Al vacancy", "charge": 0}, "method": {"name": "r²SCAN+U (U = 1.4 eV on Ti) supercell, relaxed in a fixed cell", "program": "dft", "known_error": ""}, "notes": ["Only the neutral defect was calculated, though in a crystal with a gap a charged one may cost less.", "The remaining notes are on the crystal's structure and ground state.", "r²SCAN+U can choose the wrong magnetic order, or give one to a crystal that really has none.", "A U can give moments to a compound with one d electron that really has none, as it does the metal SrVO₃, and VO₂, whose ions really pair."], "caution": "The crystal's structure or ground state is in some doubt; see the notes after the results.", "structure": {"cell": {"a": 3.713, "b": 9.852, "c": 9.542}, "sites": [["Al", "4c", 0, 0.1889, 0.25], ["Ti", "8f", 0, 0.1312, 0.5737], ["O", "4c", 0, 0.7397, 0.25], ["O", "8f", 0, 0.0558, 0.1165], ["O", "8f", 0, 0.3128, 0.085]], "relaxed_in": "r²SCAN+U (U = 1.4 eV on Ti)", "starting_structure": "a calculated one from the Alexandria database"}, "values": {"formation_energy_with_its_atom_put_in_its_element_eV": null, "element_as": null, "change_of_net_moment_muB": null}, "ground_state": {"method": "r²SCAN+U", "program": "dft", "energy_above_hull_meV_per_atom": 37, "magnetic_order": "ferromagnetic", "kind_of_order_is_decided_in_this_method": false}, "notes_on_the_results": {"notes": ["Its energy isn't settled. The crystal itself has a lower form, into which the defect lets it relax. With the atom put back, the supercell of 96 atoms relaxes to 10 meV per atom under the crystal, or 0.98 eV in all. There O has moved furthest, by 0.16 Å, and to within 0.1 Å the space group is P1. It changes the moments of atoms over 5.2 Å away by up to 0.3 μB, so the supercell has left the crystal's magnetic state. It changes how the orbitals are filled over 5.2 Å away, so the supercell has left the crystal's state. In a supercell of 96 atoms that repeats every 10.5 Å, the calculation gave 3.82 eV for the vacancy, against fcc Al (space group Fm-3m). The vacancy is set against the supercell relaxed without it, which lies 0.98 eV under the undistorted crystal. The cell's net moment changed by −3.00 μB. A lone vacancy's energy in this crystal may be very different, so nothing here counts as a value. A learned potential (PET-OMat) gave DFT its first guess. Seven further starting structures for DFT had a new bond between two of the vacancy's anions, or one anion moved into the empty site. One of the second kind gave the lowest form. Its lead over the other forms may include the crystal's own gain.", "The remaining notes are on the crystal's structure and ground state.", "The magnetic order is undecided, since the lowest states are too close to rank with confidence."]}, "run_times": {"this_property": ["The learned potential PET-OMat, relaxations of a supercell with a vacancy (95 atoms, 1 defect position): 86 s on 16 vCPUs (AMD EPYC).", "r²SCAN+U relaxation in a fixed cell, 10 runs (12 k-points, spin-polarised): from 6.0 min (95 atoms, 11 steps) to 50 min (95 atoms, 62 steps) on 16 vCPUs, summing to 4.7 h.", "r²SCAN+U single point, 2 runs (16 atoms, spin-polarised): 13 s (72 k-points) and 71 s (288 k-points) on 4 vCPUs (AMD EPYC 9R45).", "r²SCAN+U single point, 9 runs (spin-polarised): from 2.8 min (95 atoms, 12 k-points) to 25 min (96 atoms, 48 k-points) on 16 vCPUs (Intel Xeon), summing to 68 min.", "r²SCAN+U relaxation in a fixed cell, with its SCF unconverged (95 atoms, 12 k-points, spin-polarised): 18 min on 16 vCPUs (Intel Xeon).", "r²SCAN+U relaxation in a fixed cell, unfinished (95 atoms, 12 k-points, spin-polarised): 5.0 h on 32 vCPUs (Intel Xeon).", "Together these used 259 vCPU-hours.", "Its runs, timed or not, include those on the perfect crystal, but not any shared ones behind its element's energy."]}}